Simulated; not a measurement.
{"formula": "CdGaAsS", "space_group": "R3m", "property": "point defect", "of": {"defect": "Mg on Ga's site"}, "method": {"name": "HSE06 supercell at one k-point, with the atoms held where r²SCAN left them after a search in PBEsol, and corrected for its size", "program": "VASP 6.6.1, with our DFT code for the band gap and the permittivities, and pydefect 0.10.1 for the correction"}, "notes": ["Charges from +1 to −1 were calculated, in a supercell of 48 atoms whose images lie 10.8 Å apart. There, at one mean-value k-point, away from Γ, VASP relaxed ten defect structures with PBEsol, and then, with r²SCAN, the best at each charge that the defect held. A relaxation stops, often at its first step in the second functional, once it is predicted to gain under 4 meV more in the first or 8 meV in the second, and that gain is counted. One that runs out of steps may have up to 50 meV left. The size correction (after Kumagai and Oba) uses a static permittivity of 11.3 to 11.7 by axis.", "Only the nearest neighbours are listed, so longer bonds may be left out."], "caution": "Some of these results are doubtful; see the notes after them.", "structure": {"cell": {"a": 4.05, "c": 20.212}, "sites": [["Cd", "3a", 0, 0, 0], ["Ga", "3a", 0, 0, 0.4996], ["As", "3a", 0, 0, 0.8709], ["S", "3a", 0, 0, 0.3844]], "relaxed_in": "r²SCAN", "starting_structure": "a calculated one, made by putting other elements into a structure from the Materials Project or the Crystallography Open Database and relaxing it with the learned potential PET-OMat"}, "values": {"host_band_gap_eV": 1.39, "stable_charges": [0, -1], "transition_levels": [{"charges": "0/-1", "above_valence_band_eV": null, "below_conduction_band_eV": null}]}, "ground_state": {"method": "r²SCAN", "program": "our DFT code", "energy_above_hull_meV_per_atom": 12, "magnetic_order": "none"}, "notes_on_the_results": {"notes": ["VASP then ran HSE06 on two of the defect's structures and on the perfect cell, with the atoms held. Those are the states that were stable in r²SCAN or might become so, and the hybrid hasn't tested any other charge. The valence-band top is the perfect cell's highest level, moved by r²SCAN's step from its k-point to the true top, and the gap of 1.4 eV is HSE06's by our DFT code.", "A carrier is widely spread in the hybrid. In so small a cell its exchange with itself and the size correction then make its level too deep, so that isn't settled. In our tests such acceptors came out 0.15 to 0.35 eV deeper than measured.", "As the Fermi level rises through the gap, the defect's charge goes from 0 to −1. (0/−1) isn't settled, and came out 0.16 eV above the valence-band top and 1.23 eV below the conduction-band bottom. No positive state was found to be stable in the gap.", "Counting from the valence-band top, the study from r²SCAN's energies, in the same gap, has (0/−1) shallow, about 0.04 eV from the valence-band top by a hydrogen-like model.", "At a charge of −1, it has 1 S at 2.38 Å and 3 As at 2.55 Å, where Ga had 1 S at 2.33 Å and 3 As at 2.46 Å. At a charge of 0, with one unpaired electron, it has 1 S at 2.36 Å and 3 As at 2.55 to 2.62 Å, where Ga had 1 S at 2.33 Å and 3 As at 2.46 Å.", "At a charge of 0 a carrier has a wide orbital, which in so small a cell gains up to 0.11 eV too much by exchange with itself, so it may be bound that much less.", "The remaining notes are on the crystal's structure and ground state.", "At its size, the gap in r²SCAN is typically 20 to 40% too narrow, by our tests, and can be under half the real one."], "on_the_method": {"known_error": "Only two deep acceptors' levels were checked, which were 0.06 and 0.13 eV deeper than measured."}}, "run_times": {"this_property": ["Our DFT code, r²SCAN single point (4 atoms, 108 k-points): 4 s on 4 vCPUs (AMD EPYC 9R45).", "Our DFT code, HSE06 single point with band energies (4 atoms, 196 k-points, bands at 2 k-points): 58 s on 16 vCPUs (Intel Xeon).", "Our DFT code, r²SCAN single point with band energies (4 atoms, 196 k-points, bands at 4 k-points): 4 s on 4 vCPUs (AMD EPYC).", "Our DFT code, r²SCAN DFPT Γ-point phonons, permittivity and Born charges with their ground state (4 atoms, 256 k-points, further k-points of its own for the field's response): 25 s on 16 vCPUs (AMD EPYC).", "pydefect, finite-size charge corrections, 10 runs: 2 to 3 s each on 4 vCPUs (AMD EPYC), summing to 21 s.", "Its runs, timed or not, include those on the perfect crystal, and the semilocal search for the defect's structures."]}}